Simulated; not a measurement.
{"film": "Rh", "face": "Rh(211)", "precursor": "Rh(CH2CHCHCH2)Cp", "co_reactants": ["NH3"], "abbreviations": {"CpH": "cyclopentadiene, C5H6", "Cp": "cyclopentadienyl, C5H5"}, "about": "A calculated cycle of thermal atomic layer deposition (ALD), in growth on one face of the film itself, so it says nothing of nucleation on another material. Its values are calculated, and use a measurement only where they say so. The precursor and the process may never have been tried, and volatility wasn't calculated. * marks an adsorbed species, (g) a gas and (s) a solid. Formulas show which atoms are joined, and no multiple bonds.", "caveat": "In rev-vdW-DF2's tests of this slab with Cl, CO and an adatom, a finer k-mesh than the energies' moved an energy of adsorption by up to 0.02 eV (1.3%), a wider cell (where the site was the same) by 0.006 eV (0.4%), and more held layers by 0.03 eV (1.7%), where the percentages are of those energies' mean size. The clean slab has no moment in rev-vdW-DF2, but r²SCAN+rVV10 has a magnetic state that is 2 meV an atom lower, which isn't used.", "series": ["Thermal ALD on Rh(211) with NH3, in which the metal's precursor changes", "Thermal ALD on Rh(211) from Rh(CH2CHCHCH2)Cp, in which the co-reactant changes", "Thermal ALD from Rh(CH2CHCHCH2)Cp and NH3, in which the film or its face changes"], "conditions": "Rh(CH2CHCHCH2)Cp at 10 Pa for 2 s, then NH3 at 100 Pa for 10 s, each followed by 5 s in vacuum.", "method": {"slab": "The slab was cut from the crystal at rev-vdW-DF2's lattice (a = 3.811 Å), and is 8.4 Å thick, with its lowest 50% of atoms held. It has (111) terraces three atoms wide, between (100) steps.", "dft": "Plane-wave PAW DFT in our DFT code. Each adsorbed fragment and each step was calculated alone on a slab about 11 to 14 Å wide. Learned potentials proposed poses and paths, and rev-vdW-DF2 gave the structures and the adsorbates' harmonic vibrations. r²SCAN+rVV10, optB88-vdW and RPBE are single points on those. optB88-vdW is close kin to rev-vdW-DF2, so their agreement shows little. RPBE has no dispersion, and can leave a molecule unbound on those structures, which acts as a false barrier to its landing, so its kinetics means little for bulky precursors.", "network": "The steps were listed by rule: the loss of each ligand, the scissions of small fragments, chosen transfers of H and of ligands, and the ways to volatile products. A step outside that list may be faster. A metal complex or silane that any of our cycles doses is taken only in the pose in which it lands, even where a step makes it on the face. Some have a form that is lower by 0.2 to about 2 eV, so such a step can be far too slow. A larger ligand breaks down only by the one or two routes that a rough search with the learned potential PET-MAD found easiest, and takes H in one order. That choice matters: for one Ru precursor, adding other cycles' carbon fragments cut the growth 7 to 600 times, and the precursor's own deposition thousands of times.", "rates": "Harmonic transition-state theory, on the adsorbates' own modes less a saddle's lowest, with those under 50 cm⁻¹ raised to that, and ideal gases with their full entropy. There's no tunnelling, and equivalent paths count once. Diffusion and a molecule's landing in its adsorbed state are assumed to have no barrier. An atom joins or leaves a solid, with no barrier, as a bare adatom. On a flat face a lone one usually lies well above the solid, so the last ligand may leave more easily at a real step or island. A metal atom can also do so with one of the face's O, as at a kink, and in a further run with one halogen. Either can give etching, which may or may not be real. Where DFT's layers of a compound film's own elements, or of Al or Zn, gather into islands, atoms also pass straight between those and the solids, which can speed etching as well as growth, though a step's values are a lone adatom's. Other atoms first have to leave theirs.", "simulation": "Our own mean-field rate equations, with 15 sites a nm² and nothing fitted to measurements, ran from the clean face for up to 100 cycles. Residues can go on building up for thousands, so even a growth that isn't marked as still changing may later fall, or stop. By-products never return, one with a metal, Si or B but no C or H leaves no faster than its vapour pressure in that functional allows (where it isn't also a reactant, and the calculated solids and 100 Pa of O2 can make it up; RPBE's is often many powers of ten above the others', and can give false etching), and the face keeps its structure. In a cycle, residues stay on top and block the face, and a solid that their chemical potentials favour is only noted. The precursor was also run by itself, on the steps that all its cycles on this face share, and once more with its metal's carbides, nitrides, oxides and phosphides free to grow and one atomic layer of the film within reach. Any carbon of its own can also become graphite, with no barrier, in a third such run, and in no other. In those three its own O, and its N except on a nitride, are crowded as its other fragments are. No other solid has a surface of its own, so the model can miss the growth of an oxide that ends a real window. The cycles ended sooner only where they repeated exactly, or were very slow to integrate. Any others are marked as still changing if their deposit varied by over 5% plus 0.005 atoms a nm² in the last 30, unless they swing. A swing's mean can depend on the time steps. Bare foreign adatoms that are under 1e-20 a site name no solid, unless the face also holds islands of them, or bare carbon chains.", "crowding": "A fragment's binding weakens as in DFT's layers of it, or of one with the same two or more atoms other than H, and steeply beyond the densest, which a small cell can make too sharp for a large ligand. Any other, and NH3, is raised by the layer's spreading pressure times its van der Waals footprint, and if it's volatile by at most its binding. Any attraction in DFT's layers is left out, unless single atoms gather into islands. A gas with a calculated vapour pressure counts as volatile above 1e-4 Pa, a sharp switch that can itself start or stop the growth. Only this cycle's own layers lend their curves, so another cycle on this face may crowd the same fragment differently. A molecule that may lie on top of the layer takes almost no room, so one that evaporates slowly can pile up past a layer. A metal complex's saddle is raised as its reactants are, and any other by the mean of its two sides. There are no hydrogen bonds between unlike species, so NH3 and H2O are hindered too much. In 5678 of our rev-vdW-DF2 calculations of a fragment or a saddle in a layer of another, made after this rule was chosen, the mean rise was 0.52 eV, and 0.80 eV by this rule, whose mean error was 0.50 eV (77% of the rises' mean size). 40% of those layers were of O, CO, Cl or F, and 75% on pure metals. A full layer can jam, since a step's products need their whole size in it, which can give a false lack of growth. Growth can be very sensitive to those sizes: making one residue 7% smaller cut one cycle's a hundredfold, and giving fragments that differ only in H their own sizes, in place of one, moved some onsets by over 200 K, in several functionals alike. The model also assumes that H crowds only H, that bare metal atoms crowd only each other, that a co-reactant's own O, N, halogen, Si, B, Al or Zn species crowd only each other (but for O beside a halide or oxide precursor), and that all the rest crowd each other. In DFT's layers those groups do crowd each other. The assumption stands in for a real layer's defects and for reactions on top of it, so the groups' amounts can add up to more than a real face holds. One further run has a single group. Where a layer was calculated in two cells, and its lone fragment binds more strongly in the wider one than in the narrower, that gain is left out, as is any smaller repulsion."}, "checks_against_measurements": ["This model missed our pass mark against published processes (70% of each outcome right, and temperatures within 50 K, better than guessing their median and 75% in order). So did an earlier version, whose cases guided its changes. It ran at its own doses, on flat faces, and is fitted to no case, but wasn't built blind to any. Growth counted, self-limited or not, at any temperature that the paper tried, unless one foreign solid stayed favoured. The figures are rev-vdW-DF2's. Its new cases are too few for a pass. Of 6 processes that grew the metal, it grew it in 3, but all of those are just old cases with one more dose. In 6 that grew an oxide or a nitride, it grew no metal, but nothing else either. For 7 precursors, its temperatures of decomposition were a mean 219 K from the published ones (42% of the absolute temperature; +162 K with its sign), or 120 K (23%; +40 K) if their carbon can become graphite, against 85 K for guessing their median. Many of the published ones are only upper bounds, and one is disputed. On the old cases, which are no test of the changes, it grew the metal in 19 of the 24 that did (RPBE in 4, and rev-vdW-DF2 in 2 if every adsorbate crowds every other), and wrongly in 3 of the 11 that didn't. It was off by 78 K (16%; +58 K) in 18 lowest reported temperatures of growth, against 47 K for guessing, and by 267 K (50%; +255 K) in 8 of decomposition, or 126 K (24%; +37 K) with graphite, against 86 K. Temperatures outside 50 to 650 °C count as those ends, and without graphite 9 of the 15 precursors didn't decompose below 650 °C. Most of the processes that grew the metal burn the ligands of Ru, Rh or Ir, and none confirms the model's growth from a chloride, or of a silicide or an aluminide.", "Against the tabulated enthalpies of 26 whole reactions of 12 precursors (halides, carbonyls and RuO₄), for each molecule of precursor, the mean absolute error was 1.57 eV (47% of the mean size) in rev-vdW-DF2, 1.59 (47%) in r²SCAN+rVV10, 1.94 (57%) in optB88-vdW and 1.76 (52%) in RPBE. Every one was too far uphill in every method, so the methods' spread doesn't show this error. VASP repeated three of them in all but RPBE, and was a further 0.05 to 0.36 eV uphill (2% to 13% of the error). In rev-vdW-DF2, 93 differences between them of over 0.3 eV (5.1 on average) were 15% off, and 95% had the right sign. So rev-vdW-DF2 missed our pass mark (0.5 eV and 15%). For 3 that burn two precursors' ligands, the mean absolute error was 5.53 eV (8.9% of the mean size) in rev-vdW-DF2, 4.46 (7.1%) in r²SCAN+rVV10, 5.67 (9.1%) in optB88-vdW and 4.88 (7.8%) in RPBE. So rev-vdW-DF2 missed our pass mark (the same).", "Against 15 barriers of small molecules on Ru, Rh, Ir and NiAl, derived from measurements (three are those of functionals that match molecular beams, one of them RPBE), the mean absolute error was 0.41 eV (46% of the mean size) in rev-vdW-DF2, 0.50 (55%) in r²SCAN+rVV10, 0.35 (39%) in optB88-vdW and 0.16 (18%) in RPBE. On average rev-vdW-DF2 put the 7 from the gas 0.56 eV (77%) too low, the 5 splittings on the surface 0.29 eV (31%) too low and the 3 recombinations 0.28 eV (22%) too high. In rev-vdW-DF2, 29 differences between them of over 0.2 eV (0.87 on average) were 58% off, and 86% had the right sign. So rev-vdW-DF2 missed our pass mark (0.2 eV and 25%, with differences under 50% off and 85% right in sign). RPBE met it. Trends between faces are barely tested. No measured case had a halogen, a precursor or a large ligand, or was on Mo or a silicide.", "Against 9 binding energies of H, O and small molecules on Ru, Rh and Ir, derived from measurements, the mean absolute error was 0.33 eV (29% of the mean size) in rev-vdW-DF2, 0.49 (43%) in r²SCAN+rVV10, 0.33 (29%) in optB88-vdW and 0.29 (25%) in RPBE. In rev-vdW-DF2, all of them were too strong. RPBE's error is mostly that of NH₃ and two alkanes, which it binds too weakly or not at all. In rev-vdW-DF2, 7 differences between them of over 0.2 eV (0.61 on average) were 25% off, and 100% had the right sign. So rev-vdW-DF2 missed our pass mark (0.2 eV and 25%, with differences under 50% off and 85% right in sign). Trends between faces are barely tested. No measured case had a halogen, a precursor or a large ligand, or was on Mo or a compound."], "this_network": {"fragments": 61, "steps": {"with a saddle": 81, "with no saddle on their lowest proposed path": 2, "with an estimated top": 2}, "layers": 14}, "how_steps_are_given": "Each functional's list is the reaction energy and the barrier (electronic, in eV), and log10 of the rate constant per second at 200, 300 and 400 °C. All are for the bare face, and count from reactants that lie apart, so crowding changes them. A rate is the constant times each reactant's coverage, and a landing's is for one site at its dose's pressure. The bonds and the prefactor are rev-vdW-DF2's, and the prefactor goes with the electronic barrier at 300 °C. The lists of fastest steps rank only scissions, chosen transfers and desorption, and not additions or most other reverse steps, which may be faster.", "cycle": {"simulation": "rev-vdW-DF2's at 375 °C", "outcome": "self-limited growth", "its last cycle's balance for each Rh atom, to two figures, without traces but with side reactions, which an endless supply of gas can make huge": "Rh(CH2CHCHCH2)Cp(g) + 84000 NH3(g) → Rh(s) + 0.52 CH2CHCHCH2(g) + 6.9 HCN(g) + 130000 H2(g) + 42000 N2(g)", "route": "One closed route along that cycle's net flows, for one unit of Rh. Others run beside it, so its net reaction needn't be the balance.", "net": {"reaction": "Rh(CH2CHCHCH2)Cp(g) + 9 NH3(g) → Rh(s) + 9 HCN(g) + 29/2 H2(g)", "electronic energy, and free energy at 200, 300 and 400 °C with each gas at 1 bar, in eV": {"rev-vdW-DF2": [18.0, 6.07, 4.27, 2.44], "r²SCAN+rVV10": [20.15, 8.23, 6.43, 4.59], "optB88-vdW": [16.97, 5.05, 3.25, 1.41], "RPBE": [17.03, 5.1, 3.31, 1.47]}, "agreement": "The functionals agree on the sign at 300 °C, where they differ by up to 3.18 eV, or 74% of its mean size.", "by_other_methods": {"about": "Enthalpy at 298 K, partly from measurement. The gases and the solid's free atoms are in each method, in Gaussians, with rev-vdW-DF2's vibrations. The atoms condense by their elements' measured enthalpies of sublimation (CRC Handbook, 2000), and a compound forms from its elements in rev-vdW-DF2. It has no spin–orbit coupling, whose lowering of a heavy atom would put deposition further downhill. No rate or simulation uses it. Against the tabulated enthalpies of 12 reductions of gaseous halides and oxides by H₂, the mean absolute error was 0.46 eV (20% of the mean size) in ωB97M-V, 0.55 (23%) in ωB97M(2) and 0.35 (15%) in CCSD(T). So ωB97M-V missed our pass mark (0.5 eV and 15%). On the 26 reactions by which the slabs' methods were checked, the mean absolute error was 0.72 eV (21% of the mean size) in ωB97M-V, 0.85 (25%) in ωB97M(2) and 0.32 (9.4%) in CCSD(T). On the 3 that burn ligands, the mean absolute error was 1.68 eV (2.7% of the mean size) in ωB97M-V, 1.68 (2.7%) in ωB97M(2) and 0.32 (2.1%) in CCSD(T) (on the 1 that gave a value). No scored case had Rh or Ir.", "enthalpy_at_25_°C_eV": {"CCSD(T)": 13.96, "ωB97M-V": 14.77, "ωB97M(2)": 14.65}}}, "doses": [{"dose": "Rh(CH2CHCHCH2)Cp", "sum": "Rh(CH2CHCHCH2)Cp(g) → Rh(s) + CCHCHCHC* + CHCHC* + 3 H2(g) + C*", "steps": [{"step": "Rh(CH2CHCHCH2)Cp(g) → Rh(CH2CHCHCH2)(Cp)*", "rev-vdW-DF2": [-3.84, 0.0, 3.7, 3.7, 3.7], "r²SCAN+rVV10": [-4.38, 0.0, 3.7, 3.7, 3.7], "optB88-vdW": [-3.79, 0.0, 3.7, 3.7, 3.7], "RPBE": [-1.25, 0.0, 3.7, 3.7, 3.7]}, {"step": "Rh(CH2CHCHCH2)(Cp)* → Rh(Cp)* + CH2CHCHCH2*", "note": "Its top is the highest of several saddles.", "rev-vdW-DF2": [-1.41, 0.08, 12.5, 12.6, 12.7], "r²SCAN+rVV10": [-1.5, 0.08, 12.4, 12.5, 12.6], "optB88-vdW": [-1.37, 0.09, 12.3, 12.4, 12.5], "RPBE": [-1.75, 0.06, 12.7, 12.7, 12.8], "bonds_at_the_saddle": "Rh–C 2.26 Å", "log10_prefactor": 13.3}, {"step": "Rh(Cp)* → Rh* + (Cp)*", "rev-vdW-DF2": [0.12, 0.44, 8.0, 8.8, 9.4], "r²SCAN+rVV10": [0.14, 0.46, 7.9, 8.7, 9.3], "optB88-vdW": [0.11, 0.43, 8.1, 8.9, 9.5], "RPBE": [0.16, 0.58, 6.6, 7.6, 8.4], "bonds_at_the_saddle": "Rh–C 2.90 Å", "log10_prefactor": 12.7}, {"step": "(Cp)* → cyclo[CCHCHCHCH]* + H*", "rev-vdW-DF2": [0.12, 0.76, 6.8, 8.0, 8.8], "r²SCAN+rVV10": [-0.07, 0.64, 8.1, 9.1, 9.7], "optB88-vdW": [0.25, 0.91, 5.2, 6.7, 7.7], "RPBE": [0.53, 1.18, 2.4, 4.4, 5.7], "bonds_at_the_saddle": "C–H 1.58 Å", "log10_prefactor": 14.7}, {"step": "cyclo[CCHCHCHCH]* → cyclo[CCCHCHCH]* + H*", "rev-vdW-DF2": [0.24, 0.83, 5.5, 6.8, 7.7], "r²SCAN+rVV10": [0.27, 0.91, 4.6, 6.1, 7.1], "optB88-vdW": [0.27, 0.9, 4.8, 6.2, 7.3], "RPBE": [0.31, 0.83, 5.5, 6.8, 7.8], "bonds_at_the_saddle": "C–H 1.57 Å", "log10_prefactor": 14.1}, {"step": "cyclo[CCCHCHCH]* → CCHCHCHC*", "rev-vdW-DF2": [-1.0, 0.44, 9.0, 9.8, 10.3], "r²SCAN+rVV10": [-1.07, 0.44, 9.1, 9.8, 10.4], "optB88-vdW": [-1.0, 0.48, 8.6, 9.4, 10.0], "RPBE": [-1.07, 0.36, 9.9, 10.5, 10.9], "bonds_at_the_saddle": "C–C 1.85 Å", "log10_prefactor": 13.7}, {"step": "CH2CHCHCH2* → CH2CHCCH2* + H*", "rev-vdW-DF2": [0.47, 0.96, 3.7, 5.2, 6.3], "r²SCAN+rVV10": [0.45, 0.99, 3.3, 4.9, 6.1], "optB88-vdW": [0.56, 1.02, 3.0, 4.7, 5.9], "RPBE": [0.91, 1.15, 1.6, 3.5, 4.9], "bonds_at_the_saddle": "C–H 1.64 Å", "log10_prefactor": 13.6}, {"step": "CH2CHCCH2* → CH2CHCCH* + H*", "rev-vdW-DF2": [-0.5, 0.35, 10.6, 11.1, 11.4], "r²SCAN+rVV10": [-0.63, 0.28, 11.4, 11.7, 11.9], "optB88-vdW": [-0.41, 0.48, 9.2, 9.9, 10.4], "RPBE": [-0.44, 0.43, 9.8, 10.4, 10.8], "bonds_at_the_saddle": "C–H 1.43 Å", "log10_prefactor": 14.1}, {"step": "CH2CHCCH* → CHCHCCH* + H*", "rev-vdW-DF2": [-0.03, 0.56, 8.4, 9.3, 9.9], "r²SCAN+rVV10": [-0.13, 0.59, 8.1, 9.0, 9.7], "optB88-vdW": [0.04, 0.59, 8.1, 9.0, 9.7], "RPBE": [0.07, 0.52, 8.8, 9.6, 10.2], "bonds_at_the_saddle": "C–H 1.59 Å", "log10_prefactor": 14.2}, {"step": "CHCHCCH* → CHCHC* + CH*", "rev-vdW-DF2": [-0.59, 0.63, 6.2, 7.3, 8.2], "r²SCAN+rVV10": [-0.68, 0.66, 5.9, 7.1, 7.9], "optB88-vdW": [-0.54, 0.62, 6.3, 7.4, 8.2], "RPBE": [-0.61, 0.57, 6.8, 7.8, 8.6], "bonds_at_the_saddle": "C–C 2.39 Å", "log10_prefactor": 12.9}, {"step": "CH* → C* + H*", "rev-vdW-DF2": [-0.16, 0.72, 6.8, 7.9, 8.7], "r²SCAN+rVV10": [-0.24, 0.72, 6.8, 7.9, 8.7], "optB88-vdW": [-0.09, 0.81, 5.8, 7.1, 8.0], "RPBE": [-0.11, 0.77, 6.2, 7.5, 8.3], "bonds_at_the_saddle": "C–H 1.37 Å", "log10_prefactor": 14.2}, {"step": "2 H* → H2*, with no saddle by assumption", "times": "3", "note": "Many starts of H2* fell apart as they relaxed on the learned potential PET-MAD, so the simulation lets it split and rejoin with no saddle, beside any path that has one. DFT didn't test that.", "reaction_energy_eV": {"rev-vdW-DF2": 0.54, "r²SCAN+rVV10": 0.6, "optB88-vdW": 0.52, "RPBE": 0.48}}, {"step": "H2* → H2(g)", "times": "3", "rev-vdW-DF2": [0.59, 0.59, 8.3, 9.3, 10.0], "r²SCAN+rVV10": [0.75, 0.75, 6.5, 7.8, 8.7], "optB88-vdW": [0.52, 0.52, 9.0, 9.8, 10.4], "RPBE": [0.38, 0.38, 10.5, 11.1, 11.5], "log10_prefactor": 14.4}, {"step": "Rh* → Rh(s)", "reaction_energy_eV": {"rev-vdW-DF2": -0.4, "r²SCAN+rVV10": -0.39, "optB88-vdW": -0.38, "RPBE": -0.34}}]}, {"dose": "NH3", "sum": "CCHCHCHC* + CHCHC* + 9 NH3(g) + C* → 9 HCN(g) + 23/2 H2(g)", "steps": [{"step": "CCHCHCHC* → CHCHC* + CHC*", "rev-vdW-DF2": [-0.08, 1.17, 1.4, 3.5, 5.0], "r²SCAN+rVV10": [-0.24, 1.15, 1.6, 3.7, 5.1], "optB88-vdW": [-0.01, 1.24, 0.7, 2.9, 4.4], "RPBE": [-0.09, 1.22, 0.9, 3.0, 4.6], "bonds_at_the_saddle": "C–C 2.01 Å", "log10_prefactor": 13.8}, {"step": "CHCHC* → CHC* + CH*", "times": "2", "rev-vdW-DF2": [-0.37, 1.21, 0.7, 2.9, 4.4], "r²SCAN+rVV10": [-0.51, 1.26, 0.2, 2.5, 4.1], "optB88-vdW": [-0.24, 1.28, -0.1, 2.3, 3.9], "RPBE": [-0.22, 1.25, 0.3, 2.5, 4.1], "bonds_at_the_saddle": "C–C 1.70 Å", "log10_prefactor": 13.5}, {"step": "NH3(g) → NH3*", "times": "9", "rev-vdW-DF2": [-1.21, 0.0, 5.3, 5.2, 5.2], "r²SCAN+rVV10": [-1.32, 0.0, 5.3, 5.2, 5.2], "optB88-vdW": [-1.2, 0.0, 5.3, 5.2, 5.2], "RPBE": [-0.71, 0.0, 5.3, 5.2, 5.2]}, {"step": "CHC* → CH* + C*", "times": "3", "rev-vdW-DF2": [-0.02, 1.45, -1.7, 0.9, 2.8], "r²SCAN+rVV10": [-0.16, 1.52, -2.4, 0.3, 2.3], "optB88-vdW": [0.11, 1.52, -2.4, 0.3, 2.3], "RPBE": [0.09, 1.49, -2.1, 0.6, 2.5], "bonds_at_the_saddle": "C–C 1.91 Å", "log10_prefactor": 13.7}, {"step": "NH3* → NH2* + H*", "times": "9", "rev-vdW-DF2": [-0.35, 0.86, 4.2, 5.6, 6.5], "r²SCAN+rVV10": [-0.43, 0.86, 4.3, 5.6, 6.5], "optB88-vdW": [-0.32, 0.91, 3.7, 5.1, 6.1], "RPBE": [-0.24, 0.97, 3.1, 4.6, 5.7], "bonds_at_the_saddle": "N–H 1.43 Å", "log10_prefactor": 13.1}, {"step": "NH2* → NH* + H*", "times": "9", "rev-vdW-DF2": [0.19, 1.26, 2.0, 4.0, 5.4], "r²SCAN+rVV10": [0.14, 1.29, 1.7, 3.7, 5.2], "optB88-vdW": [0.25, 1.35, 1.1, 3.2, 4.7], "RPBE": [0.34, 1.44, 0.1, 2.4, 4.0], "bonds_at_the_saddle": "N–H 1.55 Å", "log10_prefactor": 15.1}, {"step": "CH* → C* + H*", "times": "5", "values": "as above"}, {"step": "NH* → H* + N*", "times": "9", "rev-vdW-DF2": [-0.13, 1.06, 3.4, 5.1, 6.4], "r²SCAN+rVV10": [-0.22, 1.08, 3.2, 5.0, 6.2], "optB88-vdW": [-0.1, 1.11, 2.9, 4.7, 6.0], "RPBE": [-0.1, 1.09, 3.1, 4.9, 6.2], "bonds_at_the_saddle": "N–H 1.46 Å", "log10_prefactor": 14.5}, {"step": "C* + N* → CN*", "times": "9", "rev-vdW-DF2": [0.06, 1.67, -4.6, -1.5, 0.7], "r²SCAN+rVV10": [0.15, 1.82, -6.3, -2.9, -0.5], "optB88-vdW": [-0.04, 1.57, -3.6, -0.7, 1.4], "RPBE": [0.02, 1.58, -3.7, -0.8, 1.3], "bonds_at_the_saddle": "C–N 2.11 Å", "log10_prefactor": 13.1}, {"step": "CN* + H* → HCN*", "times": "9", "rev-vdW-DF2": [0.35, 0.72, 5.3, 6.7, 7.6], "r²SCAN+rVV10": [0.43, 0.78, 4.8, 6.2, 7.3], "optB88-vdW": [0.33, 0.75, 5.1, 6.5, 7.5], "RPBE": [0.38, 0.72, 5.3, 6.7, 7.6], "bonds_at_the_saddle": "C–H 1.49 Å", "log10_prefactor": 13.1}, {"step": "HCN* → HCN(g)", "times": "9", "rev-vdW-DF2": [2.24, 2.24, -6.2, -2.2, 0.7], "r²SCAN+rVV10": [2.55, 2.55, -9.5, -4.9, -1.6], "optB88-vdW": [2.06, 2.06, -4.3, -0.6, 2.0], "RPBE": [1.31, 1.31, 3.6, 6.0, 7.6], "log10_prefactor": 17.5}, {"step": "2 H* → H2*", "times": "23/2", "rev-vdW-DF2": [0.54, 0.55, 7.6, 8.7, 9.6], "r²SCAN+rVV10": [0.6, 0.6, 6.9, 8.2, 9.1], "optB88-vdW": [0.52, 0.55, 7.7, 8.9, 9.6], "RPBE": [0.48, 0.5, 8.2, 9.3, 10.0], "bonds_at_the_saddle": "H–H 1.06 Å", "log10_prefactor": 13.5}, {"step": "H2* → H2(g)", "times": "23/2", "values": "as above"}]}]}, "competing_reactions": {"fastest_steps_of_each_reactant_and_ligand": {"Rh(CH2CHCHCH2)(Cp)*": [{"step": "Rh(CH2CHCHCH2)(Cp)* → Rh(Cp)* + CH2CHCHCH2*", "values": "as above"}, {"step": "Rh(CH2CHCHCH2)(Cp)* → Rh(CH2CHCHCH2)* + (Cp)*", "note": "Its lowest proposed path only rose, with no saddle, so the barrier is a lower bound for that path.", "rev-vdW-DF2": [-1.2, 0.13, 11.5, 11.8, 11.9], "r²SCAN+rVV10": [-1.19, 0.12, 11.6, 11.8, 12.0], "optB88-vdW": [-1.2, 0.11, 11.7, 11.9, 12.1], "RPBE": [-1.53, 0.04, 12.4, 12.5, 12.6], "log10_prefactor": 12.9}, {"step": "Rh(CH2CHCHCH2)(Cp)* → Rh(cyclo[CCHCHCHCH])(CH2CHCHCH2)* + H*", "rev-vdW-DF2": [-0.98, 0.51, 8.5, 9.2, 9.8], "r²SCAN+rVV10": [-1.06, 0.5, 8.5, 9.3, 9.8], "optB88-vdW": [-0.87, 0.61, 7.4, 8.3, 9.0], "RPBE": [-1.02, 0.59, 7.6, 8.5, 9.2], "bonds_at_the_saddle": "C–H 1.64 Å", "log10_prefactor": 13.7}, {"step": "Rh(CH2CHCHCH2)(Cp)* → Rh(CH2CHCHCH2)Cp(g)", "rev-vdW-DF2": [3.84, 3.84, -23.7, -16.5, -11.4], "r²SCAN+rVV10": [4.38, 4.38, -29.4, -21.2, -15.5], "optB88-vdW": [3.79, 3.79, -23.1, -16.0, -11.1], "RPBE": [1.25, 1.25, 3.9, 6.3, 7.9], "log10_prefactor": 17.3}], "NH3*": [{"step": "NH3* + NH* → 2 NH2*", "rev-vdW-DF2": [-0.54, 0.74, 5.1, 6.3, 7.0], "r²SCAN+rVV10": [-0.57, 0.77, 4.8, 6.0, 6.8], "optB88-vdW": [-0.56, 0.71, 5.4, 6.5, 7.2], "RPBE": [-0.59, 0.77, 4.7, 5.9, 6.8], "bonds_at_the_saddle": "N–H 1.25 Å, H–N 1.36 Å", "log10_prefactor": 12.7}, {"step": "NH3* → NH2* + H*", "values": "as above"}, {"step": "NH3* → NH3(g)", "rev-vdW-DF2": [1.21, 1.21, 2.9, 4.9, 6.3], "r²SCAN+rVV10": [1.32, 1.32, 1.7, 3.9, 5.5], "optB88-vdW": [1.2, 1.2, 3.0, 5.0, 6.4], "RPBE": [0.71, 0.71, 8.3, 9.3, 10.1], "log10_prefactor": 15.6}], "CH2CHCHCH2*": [{"step": "CH2CHCHCH2* → CH2CHCCH2* + H*", "values": "as above"}, {"step": "CH2CHCHCH2* → CH2CHCHCH2(g)", "rev-vdW-DF2": [2.88, 2.88, -12.6, -7.4, -3.7], "r²SCAN+rVV10": [3.29, 3.29, -17.0, -11.0, -6.8], "optB88-vdW": [2.79, 2.79, -11.6, -6.5, -3.0], "RPBE": [1.74, 1.74, -0.4, 2.7, 4.9], "log10_prefactor": 18.0}], "(Cp)*": [{"step": "(Cp)* → cyclo[CCHCHCHCH]* + H*", "values": "as above"}]}, "the_precursor_alone": {"about": "One dose and purge of the precursor on the clean face at 400 °C, in rev-vdW-DF2's simulation.", "gases_given_off_less_taken_up_per_nm2": {"H2(g)": 6.0, "Rh(CH2CHCHCH2)Cp(g)": -2.2, "CH2CHCHCH2(g)": 0.76, "C2H2(g)": 0.16}, "left_on_each_nm2": {"CHCHC*": 2.9, "C2*": 2.3, "C*": 0.83, "CCHCHCHC*": 0.43}, "one_of_its_routes": "Rh(CH2CHCHCH2)Cp(g) → Rh(s) + CH2CHCHCH2(g) + CCHCHCHC* + H2(g)", "steps": [{"step": "Rh(CH2CHCHCH2)Cp(g) → Rh(CH2CHCHCH2)(Cp)*", "values": "as above"}, {"step": "Rh(CH2CHCHCH2)(Cp)* → Rh(Cp)* + CH2CHCHCH2*", "values": "as above"}, {"step": "Rh(Cp)* → Rh* + (Cp)*", "values": "as above"}, {"step": "(Cp)* → cyclo[CCHCHCHCH]* + H*", "values": "as above"}, {"step": "cyclo[CCHCHCHCH]* → cyclo[CCCHCHCH]* + H*", "values": "as above"}, {"step": "cyclo[CCCHCHCH]* → CCHCHCHC*", "values": "as above"}, {"step": "CH2CHCHCH2* → CH2CHCHCH2(g)", "values": "as above"}, {"step": "2 H* → H2*, with no saddle by assumption", "values": "as above"}, {"step": "H2* → H2(g)", "values": "as above"}, {"step": "Rh* → Rh(s)", "values": "as above"}]}, "by_thermodynamics": {"about": "Each reactant's most favourable overall reaction by itself or with the film, whatever its rate, among the calculated solids and this network's gases, by rev-vdW-DF2's free energy at 300 °C.", "Rh(CH2CHCHCH2)Cp": {"reaction": "Rh(CH2CHCHCH2)Cp(g) → Rh(s) + 25/4 C(s) + 11/4 CH4(g)", "electronic energy, and free energy at 200, 300 and 400 °C with each gas at 1 bar, in eV": {"rev-vdW-DF2": [-4.74, -5.7, -5.88, -6.05], "r²SCAN+rVV10": [-4.87, -5.83, -6.01, -6.18], "optB88-vdW": [-4.88, -5.84, -6.02, -6.19], "RPBE": [-3.77, -4.73, -4.91, -5.08]}, "agreement": "The functionals agree on the sign at 300 °C, where they differ by up to 1.11 eV, or 19% of its mean size."}, "NH3": {"reaction": "NH3(g) → 3/2 H2(g) + 1/2 N2(g)", "electronic energy, and free energy at 200, 300 and 400 °C with each gas at 1 bar, in eV": {"rev-vdW-DF2": [0.84, -0.01, -0.12, -0.24], "r²SCAN+rVV10": [0.99, 0.14, 0.03, -0.09], "optB88-vdW": [0.77, -0.08, -0.19, -0.31], "RPBE": [0.8, -0.05, -0.16, -0.28]}, "agreement": "The functionals disagree on the sign at 300 °C, where they differ by up to 0.22 eV, or 176% of its mean size."}}, "decomposition_in_the_gas": {"method": "Single points in Gaussian bases in our DFT code, on PBE0-D3(BJ) structures, for the single steps that a search with the learned potential OrbMol-v2 found likeliest. Saddles have transition-state theory's rates, and bonds that break without one a ceiling, from rejoining at every collision. The rates are for 10 Pa of the vapour in 100 Pa of N2, and are forward ones alone, so less is lost where the products rejoin. Surfaces, chains and routes of several steps aren't counted, and can be far faster. Against 5 measured rates of silanes' and aluminium alkyls' eliminations at high pressure, the rates were off by a mean factor of 18.1 in ωB97M-V, 19.8 in PBE0-D3(BJ) and 86.0 in r²SCAN-D4. As free-energy barriers, in ωB97M-V, 8 differences between them of over 0.2 eV (0.68 on average) were 29% off, and 100% had the right sign. So ωB97M-V missed our pass mark (tenfold, with differences under 50% off and 85% right in sign). No transition metal's rate was checked, nor the slowing at low pressure. These rates aren't in the simulation.", "Rh(CH2CHCHCH2)Cp": {"fastest_at_400_°C": "Rh(CH2CHCHCH2)Cp → RhCp + CH2CHCHCH2", "doubts": ["Some of these results are doubtful; see the notes after them."], "log10 of a ceiling on the calculated channels' forward rate per second at 200, 300 and 400 °C": {"ωB97M-V": [-13.3, -7.4, -3.3], "PBE0-D3(BJ)": [-15.5, -9.2, -4.9], "r²SCAN-D4": [-17.8, -11.2, -6.5], "ωB97M(2)": [-20.0, -13.0, -8.1], "CCSD(T)": [-18.4, -11.7, -6.9]}, "notes_on_the_results": {"doubts": ["The fastest channel, Rh(CH2CHCHCH2)Cp → RhCp + CH2CHCHCH2, needs a change of spin, so its real rate may be lower by many powers of ten.", "ωB97M-V's energy of Rh(CH2CHCHCH2)Cp → RhCp + CH2CHCHCH2 is 47 kJ/mol below CCSD(T)'s 361 (both electronic), so the main value is unsure."]}}, "NH3": {"fastest_at_400_°C": "NH3 → NH2 + H", "log10 of a ceiling on the calculated channels' forward rate per second at 200, 300 and 400 °C": {"ωB97M-V": [-38.2, -29.6, -23.6], "PBE0-D3(BJ)": [-36.8, -28.6, -22.7], "r²SCAN-D4": [-36.3, -28.1, -22.3], "ωB97M(2)": [-38.4, -29.8, -23.8], "CCSD(T)": [-37.9, -29.4, -23.5]}}}}, "simulated_growth": {"about": "Simulated every 25 °C. Growth is the metal's atoms a nm² in the last cycle, and counts from 0.15. It's unlimited, as in chemical vapour deposition, if it's over 30 or if a dose of the precursor by itself still deposits over a quarter as much after 200 to 1,900 s of it, on the shared steps, which lack any traps or routes that this cycle's add. That deposit may then still be changing, by tenfold or more. What one reactant deposits otherwise is named at about that share, and etching is a net loss of the metal. Such rates assume an endless supply of gas. Self-limited growth needn't be saturated, since the cycle may clear the residues that stop a reactant by itself. A window is where growth is self-limited, the metal's share of the deposit is within 9 at.% of the film's, the precursor doesn't go on depositing with its residues, and no foreign solid is named. One is named only if it's favoured at the end of every dose (in unlimited growth, of the precursor's), among the elements and the incomplete set of compounds, nearly all binary, that were calculated. The face also has to hold over one atom a nm² of each of its foreign elements, even if only in whole ligands, so a solid may be favoured within a window too. Of several, the one that gains most for each of its atoms is named, though another may be more stable. Where the cycles swing, and no solid passes that test in all of them, one that passes it in over half of them is named. All four functionals put every checked deposition from a halide, a carbonyl or RuO4 too far uphill, by about half of its enthalpy's mean size, so a lack of growth, or etching, may be false even where they agree.", "doubt": "In the model all sites are alike, and each fragment and top has the best place that was found, so on this face every site can act as the step's edge, and the terraces have no paths of their own. As the precursor lands, a ligand already lets go of much of its hold on the metal, so its binding includes that, and its first barriers aren't those of the whole molecule. Whether a search finds such a form is partly chance, and can make similar precursors' binding differ by over 2 eV. The precursor's carbon has no sink in the model's main runs, so any that stays shuts the face, and limits the growth by assumption. A lack of deposition by the precursor alone, or a window's upper end, is therefore no sign that it's stable. In the other limit, if its carbon can also become graphite with no barrier, which may be too easy, the precursor alone first goes on depositing at 325 °C in rev-vdW-DF2. Only bare C atoms and chains become graphite, so any other fragments can jam the face, and delay that by over 100 K. At 350 °C in optB88-vdW; 325 °C in RPBE the cycles don't settle, but swing, and their mean is given. Such swings need the model's uniform layer, and may not be real. Whether rev-vdW-DF2 has a window rests on which adsorbates are assumed to crowd each other.", "rev-vdW-DF2": {"outcomes": {"50 to 325 °C": "no growth of Rh, with solid C favoured", "350 to 650 °C": "self-limited growth"}, "°C": [100, 150, 200, 250, 300, 350, 400], "Rh in a cycle": [0, 0, 0, 0, 0, 2.3, 1.9], "Rh from the precursor alone, with no sink for its carbon": [0, 0, 0, 0, 0, 0, 0], "Rh from the precursor alone, if its residues can form solids, and its carbon graphite, with no barrier": [0, 0.019, 0, 0, 0, 3.8, 3.8], "where_the_layer_swings_from_cycle_to_cycle_so_that_the_last_ones'_mean_is_given": "350 °C", "C left in broken ligands by its first dose": [19, 19, 19, 18, 17, 17, 16], "at_325_°C_where_the_cycles_give_no_growth": {"left_on_each_nm2": {"CHCHC*": 5.6, "N*": 0.87}, "most_limiting_step": "C* + N* → CN*, in the dose and purge of NH3. Its barrier on the bare face is 1.67 eV. Made ten times faster both ways, it raises the growth a few cycles later from 0.0037 to 0.024, the most of 30 tried that pile up no residue. Over the last 20 of 200 more cycles the mean growth is 0.024 with that haste, and 0.0037 without."}}, "r²SCAN+rVV10": {"outcomes": {"50 to 350 °C": "no growth of Rh, with solid C favoured", "375 °C": "self-limited growth, with solid C favoured", "400 to 650 °C": "self-limited growth"}, "°C": [100, 150, 200, 250, 300, 350, 400], "Rh in a cycle": [0, 0, 0, 0, 0, 0, 1.9], "Rh from the precursor alone, with no sink for its carbon": [0, 0, 0, 0, 0, 0, 0], "Rh from the precursor alone, if its residues can form solids, and its carbon graphite, with no barrier": [0, 0, 0.011, 0, 0, 0, 3.5], "C left in broken ligands by its first dose": [19, 19, 19, 18, 18, 17, 17], "at_350_°C_where_the_cycles_give_no_growth": {"left_on_each_nm2": {"CHCHC*": 5.6, "N*": 1.0}, "most_limiting_step": "C2H2* → C2H2(g), in the dose and purge of NH3. Its barrier on the bare face is 3.50 eV. Made ten times faster both ways, it raises the growth a few cycles later from 0.0046 to 0.0097, the most of 31 tried that pile up no residue. Over the last 20 of 200 more cycles the mean growth is 0.0097 with that haste, and 0.0046 without."}}, "optB88-vdW": {"outcomes": {"50 to 325 °C": "no growth of Rh, with solid C favoured", "350 °C": "self-limited growth, with solid C favoured", "375 to 650 °C": "self-limited growth"}, "°C": [100, 150, 200, 250, 300, 350, 400], "Rh in a cycle": [0, 0, 0, 0, 0, 1.9, 2.3], "Rh from the precursor alone, with no sink for its carbon": [0, 0, 0, 0, 0, 0, 0.025], "Rh from the precursor alone, if its residues can form solids, and its carbon graphite, with no barrier": [0, 0, 0, 0, 0, 4.0, 3.9], "where_the_layer_swings_from_cycle_to_cycle_so_that_the_last_ones'_mean_is_given": "350 °C", "C left in broken ligands by its first dose": [19, 19, 19, 18, 18, 17, 16], "at_325_°C_where_the_cycles_give_no_growth": {"left_on_each_nm2": {"CHCHC*": 5.6, "N*": 0.84}, "most_limiting_step": "C* + N* → CN*, in the dose and purge of NH3. Its barrier on the bare face is 1.57 eV. Made ten times faster both ways, it raises the growth a few cycles later from 0.015 to 0.032, the most of 28 tried that pile up no residue. Over the last 20 of 200 more cycles the mean growth is 0.032 with that haste, and 0.015 without."}}, "RPBE": {"outcomes": {"50 to 275 °C": "no growth of Rh, with solid C favoured", "300 °C": "self-limited growth, with solid C favoured", "325 to 650 °C": "self-limited growth"}, "°C": [100, 150, 200, 250, 300, 350, 400], "Rh in a cycle": [0, 0, 0, 0.006, 0.49, 2.1, 1.9], "Rh from the precursor alone, with no sink for its carbon": [0, 0, 0, 0, 0, 0, 0], "Rh from the precursor alone, if its residues can form solids, and its carbon graphite, with no barrier": [0.0058, 0.016, 0, 5.8, 5.8, 8.0, 5000], "where_the_layer_swings_from_cycle_to_cycle_so_that_the_last_ones'_mean_is_given": "325 °C", "C left in broken ligands by its first dose": [11, 14, 14, 12, 12, 12, 11], "at_275_°C_where_the_cycles_give_no_growth": {"left_on_each_nm2": {"CHCHC*": 3.7, "C*": 2.4, "N*": 1.5, "C2*": 0.35}, "most_limiting_step": "C* + N* → CN*, in the dose and purge of NH3. Its barrier on the bare face is 1.58 eV. Made ten times faster both ways, it raises the growth a few cycles later from 0.046 to 0.37, the most of 24 tried that pile up no residue. Over the last 20 of 200 more cycles the mean growth is 0.38 with that haste, and 0.046 without."}}, "rev-vdW-DF2, if every adsorbate crowds every other": {"50 to 575 °C": "no growth of Rh, with solid C favoured", "600 to 650 °C": "self-limited growth, with solid C favoured"}}, "one_simulated_cycle": {"about": "Cycle 3 of rev-vdW-DF2's simulation at 375 °C, on each nm². Only the largest amounts are given.", "doses": [{"dose": "Rh(CH2CHCHCH2)Cp", "gases_given_off_less_taken_up": {"H2(g)": 4.2, "Rh(CH2CHCHCH2)Cp(g)": -2.0, "CH2CHCHCH2(g)": 1.0, "HCN(g)": 0.33, "N2(g)": 0.19, "C2H2(g)": 0.019}, "left_after_its_purge": {"CHCHC*": 2.7, "C2*": 2.5, "C*": 1.0, "CCHCHCHC*": 0.37, "N*": 0.18}}, {"dose": "NH3", "gases_given_off_less_taken_up": {"H2(g)": 250000, "NH3(g)": -160000, "N2(g)": 82000, "HCN(g)": 13}, "left_after_its_purge": {"C*": 2.4, "N*": 0.56, "CN*": 0.33, "C2*": 0.052}}]}, "simulated_window_up_to_400_°C": {"rev-vdW-DF2": "350 to 400 °C", "r²SCAN+rVV10": "400 °C", "optB88-vdW": "375 to 400 °C", "RPBE": "325 to 400 °C", "agreement": "All have one, and share 400 °C.", "rev-vdW-DF2, if every adsorbate crowds every other": "none", "what the precursor's own deposition leaves of each window if its carbon can also become graphite with no barrier": {"rev-vdW-DF2": "none", "r²SCAN+rVV10": "none", "optB88-vdW": "none", "RPBE": "none"}, "caveat": "Within rev-vdW-DF2's window, a long dose of the precursor by itself favours solid C. It might go on decomposing on that solid, which the model can't show, so a real window may end far lower.", "solids_within_a_cycle": "At 375 °C rev-vdW-DF2 favours solid C after Rh(CH2CHCHCH2)Cp, by 1.08 eV an atom. The model keeps such atoms on top, for another dose to remove, so a real film may be less pure, or that solid.", "self-limited growth, without the window's other conditions": {"rev-vdW-DF2": "350 to 400 °C", "r²SCAN+rVV10": "375 to 400 °C", "optB88-vdW": "350 to 400 °C", "RPBE": "300 to 400 °C"}}}